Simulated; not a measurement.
{"formula": "KNa(O2)3", "space_group": "P-1", "property": "effective masses", "method": {"name": "r²SCAN without spin–orbit coupling or phonons, as the bare bands' conductivity masses, averaged over each edge's carriers at 300 K", "program": "The DFT code and BoltzTraP2 26.3.1"}, "notes": ["A carrier's mass is the harmonic mean over directions.", "The distance to the next band is the least at one k-point, among the states within 0.1 eV of the edge.", "The moments are held in their order, which a real crystal may have lost at 300 K. Another order, even of nearly the same energy, can halve or double a heavy mass.", "Values are capped at 50 mₑ. A heavier mass is only rough, and the interpolation's noise can make it far too light.", "The remaining notes are on the crystal's structure and ground state.", "Where the moments lie on non-metals, the gap in r²SCAN can be far narrower than a hybrid functional's.", "r²SCAN can choose the wrong magnetic order, or give one to a crystal that really has none."], "caution": "Some of these results are doubtful; see the notes after them.", "structure": {"cell": {"a": 4.288, "b": 4.648, "c": 6.133, "alpha": 86.48, "beta": 84.87, "gamma": 71.22}, "sites": [["K", "1a", 0, 0, 0], ["Na", "1h", 0.5, 0.5, 0.5], ["O", "2i", 0.1572, 0.1803, 0.592], ["O", "2i", 0.1774, 0.1824, 0.3838], ["O", "2i", 0.446, 0.4525, 0.9162]], "relaxed_in": "r²SCAN", "starting_structure": "a calculated one from the Alexandria database"}, "values": {"electron_mass_mₑ": 4.7, "electron_masses_by_direction_mₑ": {"at 2° from [1−10]": 1.9, "at 8° from [110]": 16, "at 6° from the normal to the ab plane": 31}, "electron_density_of_states_mass_mₑ": 9.0, "effective_density_of_conduction_states_at_300_K_per_cm3": 6.8e+20, "distance_to_the_next_conduction_band_of_its_spin_eV": 0.26, "hole_mass_mₑ": 3.6, "hole_masses_by_direction_mₑ": {"along [1−10]": 1.2, "along c": "over 50", "at 8° from [110]": "over 50"}, "hole_density_of_states_mass_mₑ": 9.2, "effective_density_of_valence_states_at_300_K_per_cm3": 7e+20, "distance_to_the_next_valence_band_of_its_spin_eV": 0.61}, "ground_state": {"method": "r²SCAN", "program": "dft", "energy_above_hull_meV_per_atom": 19, "magnetic_order": "antiferromagnetic"}, "notes_on_the_results": {"notes": ["Holes: 1.23 mₑ along [1−10], 77 along c and 750 at 8° from [110], with a harmonic mean of 3.62. Their density-of-states mass, with all bands and valleys, is 9.16 mₑ. At the edge's own wavevector, the next band of its spin lies 0.70 eV lower. Among the states within 0.1 eV of the edge, that vertical distance falls to about 0.61 eV.", "HSE06 puts a band edge in another valley, so the masses may differ from these.", "The gap of these bands, 0.21 eV, is well under HSE06's, 1.38, so their edges may be other states than the real ones, or have other shapes.", "The magnetic cell is twice as large as the crystal's primitive cell. That folds the bands, so the next band can be the same one, brought from another wavevector.", "The remaining notes are on the crystal's structure and ground state.", "Started from a learned potential's guess instead, DFT relaxes the crystal into another form, with space group P-1 and 14.22 Å³ per atom, which is 18 meV per atom lower.", "Another structure of this formula, one from Alexandria in space group P-1 too, with much the same sites, lies 18 meV per atom below the crystal."], "on_the_method": {"known_error": "We have no test on magnets or on bands as narrow as its electrons' and holes', whose masses depend strongly on the functional, and whose real carriers often hop as small polarons."}}, "run_times": {"this_property": ["r²SCAN single point with band energies, 6 runs (16 atoms, 384 k-points, spin-polarised): from 13 s (bands at 1 k-point) to 92 s (bands at 297 k-points) on 16 vCPUs, summing to 3.5 min.", "BoltzTraP2, band interpolation and Boltzmann transport (16 atoms, 8 bands, 637 irreducible k-points): 9 s on 4 vCPUs (Intel Xeon).", "Together these used 56 vCPU-minutes."]}}